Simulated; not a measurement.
{"series": "Groups on a site of Se, in monolayer WSe₂ under 4% biaxial tension", "what_changes": "what is put in", "about": "These values are gathered from the members' own records, and the series may have further members that aren't given here. A pair of members is compared in the methods that have both. The methods disagree on it if two put it in opposite orders, each by more than any stated margin, and it's otherwise too close to tell if one is within that margin. Signs are counted likewise. A percentage is null where the mean size is within the margin. Agreement between methods doesn't show that they're right.", "quantities": [{"quantity": "the neutral defect's formation energy, with every element from its own phase, in eV", "methods_and_checks": ["Plane-wave DFT, of single defects or pairs in free-standing monolayers, in cells of 72 to 252 sites at Γ, with no spin–orbit coupling. Each charge's lowest shape and spin was searched for, and charged cells are corrected to a lone defect. HSE06, r²SCAN+rVV10 and rev-vdW-DF2 are relaxed on their own lattices. The screened hybrid, whose exact exchange follows the sheet's screening, is a single point on HSE06's structure. X_Y is X on a site of Y, v a vacancy, ad an adatom and i an interstitial. The levels missed their lab check, by about 15% of the gap against 12 that were measured on substrates, and ordered those no better than chance. HSE06's type of doping was right in 24 of 26 cases. No formation energy was checked against a measurement."], "members": [{"member": "CH_Se", "note": "In r²SCAN+rVV10 and rev-vdW-DF2 a carrier spreads over the cell, unlike in HSE06.", "HSE06": 2.62, "r²SCAN+rVV10": 2.36, "rev-vdW-DF2": 2.27}, {"member": "NH_Se", "HSE06": 0.45, "r²SCAN+rVV10": 0.18, "rev-vdW-DF2": 0.14}, {"member": "OH_Se", "note": "A carrier spreads over the cell, so this value depends on the cell's size. In r²SCAN+rVV10 it moves by +0.24 eV from Γ to the zone's boundary.", "HSE06": 0.16, "r²SCAN+rVV10": -0.25, "rev-vdW-DF2": -0.25}, {"member": "O₂_Se", "HSE06": -1.31, "r²SCAN+rVV10": -2.22, "rev-vdW-DF2": -2.4}], "agreement": {"margin": 0.1, "all methods": {"on_each_member's_sign": {"agree": 3, "disagree": 1}, "on_each_pair's_order": {"agree": 6, "disagree": 0}}, "r²SCAN+rVV10 against HSE06": {"on_each_member's_sign": {"agree": 3, "disagree": 1}, "on_each_pair's_order": {"agree": 6, "disagree": 0}, "mean_difference": -0.463, "mean_absolute_difference_as_percent_of_the_mean_size": 40.7, "mean_absolute_difference_in_changes_between_members_as_percent_of_their_mean_size": 17.3}, "rev-vdW-DF2 against HSE06": {"on_each_member's_sign": {"agree": 3, "disagree": 1}, "on_each_pair's_order": {"agree": 6, "disagree": 0}, "mean_difference": -0.54, "mean_absolute_difference_as_percent_of_the_mean_size": 47.6, "mean_absolute_difference_in_changes_between_members_as_percent_of_their_mean_size": 19.9}}}, {"quantity": "the (0/-1) level, in eV above the middle of each method's own gap", "methods_and_checks": ["Plane-wave DFT, of single defects or pairs in free-standing monolayers, in cells of 72 to 252 sites at Γ, with no spin–orbit coupling. Each charge's lowest shape and spin was searched for, and charged cells are corrected to a lone defect. HSE06, r²SCAN+rVV10 and rev-vdW-DF2 are relaxed on their own lattices. The screened hybrid, whose exact exchange follows the sheet's screening, is a single point on HSE06's structure. X_Y is X on a site of Y, v a vacancy, ad an adatom and i an interstitial. The levels missed their lab check, by about 15% of the gap against 12 that were measured on substrates, and ordered those no better than chance. HSE06's type of doping was right in 24 of 26 cases. No formation energy was checked against a measurement."], "members": [{"member": "CH_Se", "note": "HSE06's gap is 1.49 eV. In r²SCAN+rVV10, rev-vdW-DF2 and r²SCAN+rVV10 with spin–orbit coupling a carrier spreads over the cell, unlike in HSE06.", "HSE06": -0.26, "screened hybrid": -0.22, "r²SCAN+rVV10": -0.13, "rev-vdW-DF2": -0.13}, {"member": "NH_Se", "note": "No such level was found in or near the gap."}, {"member": "OH_Se", "note": "HSE06's gap is 1.49 eV. A carrier spreads over the cell at one of the two charges, so this value depends on the cell's size. In r²SCAN+rVV10 it moves by -0.24 eV from Γ to the zone's boundary. In HSE06 at the charge -1 the group has parted, so this level includes breaking its bond. At the charge -1 the carrier is lower when spread over the cell in HSE06, where a higher state that holds it is counted.", "HSE06": 0.97, "screened hybrid": 0.94, "r²SCAN+rVV10": 0.87, "rev-vdW-DF2": 0.73}, {"member": "O₂_Se", "note": "HSE06's gap is 1.49 eV. At the charge -1 the carrier is lower when spread over the cell in HSE06 and r²SCAN+rVV10, where a higher state that holds it is counted.", "HSE06": 1.13, "screened hybrid": 1.15, "r²SCAN+rVV10": 1.09}], "agreement": {"margin": 0.1, "all methods": {"on_each_member's_sign": {"agree": 3, "disagree": 0}, "on_each_pair's_order": {"agree": 3, "disagree": 0}}, "screened hybrid against HSE06": {"on_each_member's_sign": {"agree": 3, "disagree": 0}, "on_each_pair's_order": {"agree": 3, "disagree": 0}, "mean_difference": 0.01, "mean_absolute_difference_as_percent_of_the_mean_size": 3.8, "mean_absolute_difference_in_changes_between_members_as_percent_of_their_mean_size": 5.0}, "r²SCAN+rVV10 against HSE06": {"on_each_member's_sign": {"agree": 3, "disagree": 0}, "on_each_pair's_order": {"agree": 3, "disagree": 0}, "mean_difference": -0.00333, "mean_absolute_difference_as_percent_of_the_mean_size": 11.4, "mean_absolute_difference_in_changes_between_members_as_percent_of_their_mean_size": 16.5}, "rev-vdW-DF2 against HSE06": {"on_each_member's_sign": {"agree": 2, "disagree": 0}, "on_each_pair's_order": {"agree": 1, "disagree": 0}, "mean_difference": -0.055, "mean_absolute_difference_as_percent_of_the_mean_size": 30.1, "mean_absolute_difference_in_changes_between_members_as_percent_of_their_mean_size": 30.1}}}]}